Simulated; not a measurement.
{"what": "Modifying a surface, as before an etch: added H, on bare InP(110)", "coverage": "2 H atoms in the cell, which is 1.4 per nm², or 1/3 for each (1×1) cell of the unreconstructed face", "series": "The coverage changes, through 2, 4, 6, 8, 12, 16, 18 and 24 in the cell.", "method": "Plane-wave PAW DFT in our DFT code, with a smooth cutoff centred on 570 eV, a Γ-centred 3×3 mesh, a dipole correction, and Gaussian smearing of 0.02 eV, extrapolated to zero. Slabs and gases were relaxed in r²SCAN+rVV10. RPBE, rev-vdW-DF2 and HSE06 are single points on the r²SCAN+rVV10 structures and lattice, and of those only rev-vdW-DF2 has dispersion. The cell keeps the untreated lattice, so a modified layer can be strained. Energies have no zero-point, thermal or spin–orbit terms, and none is a barrier. Each slab's energy had a search for lower electronic states, spin-polarised ones included (a lighter one in HSE06). Each gas is the lowest of a few shapes, in each functional's own lowest spin, which needn't be the measured ground state.", "starting_surface": "In₃₀P₃₀, over 147.0 Å². The slab was cut from the bulk crystal, with 5 atomic layers and a bare, relaxed back. The lowest 2 are held.", "search": "Basin hopping with short anneals, on the learned potentials PET-MAD-XS and PET-MAD-S (1.6), which have no spin, tried 5,073 structures, with the added atoms on the surface, in its bonds and beneath it. The lowest structures on like materials and with other added elements were also tried here, first on a learned potential. The surface's own atoms could move, but none was added or lost. A structure didn't count if a molecule had come off (but for a hydride that hydrogen bonds hold), if two like added atoms had bonded, if one lay among the held atoms, or if it stood over 6 Å above the starting top. DFT calculated 16 of them and relaxed 6, with PET-MAD-S choosing the optimiser's steps. The lowest in this cell needn't be the real surface's form, nor one that it can reach.", "known_errors": "This kind's check against measurements passed for structures, and missed for energies and levels. In r²SCAN+rVV10, 25 bond lengths of adatoms on metals, Si and Ge were off by a mean 1.3% (0.03 Å), and the commonest site was right in all 30 layers, though for I on Ni(100) the lowest structure was a rebuilt one, and not the measured overlayer. It overbound H, O, Cl and I on metals by a mean 12% of the bond to the free atom (0.41 eV in 14 cases, against a mark of 8%), and by 28% in the four with a halogen. On those 14, rev-vdW-DF2 erred by 12% and RPBE by 5%. They take the lowest calculated coverage, which can be below the measured one. In r²SCAN+rVV10, eight changes of a work function, ionisation energy or electron affinity were off by a mean 38% (0.51 eV, against a mark of 25%), and 11 of 12 measured signs were right. The largest error was 87% (2.6 eV), for O on diamond, where the search found a rebuilt layer that the real surface needn't have. No binding energy was checked on a semiconductor. Against nine measured enthalpies of reactions among main-group gases, the bare electronic energies were off by a mean 2% (0.16 eV) in r²SCAN+rVV10, 8% in RPBE, 5% in rev-vdW-DF2 and 2% in HSE06. Against four of tungsten's fluorides, which also lack spin–orbit coupling, r²SCAN+rVV10 overbound by a mean 7% (0.9 eV). Removal energies haven't been checked against measurements, and aren't etch rates. They can jump by several eV between coverages, with how well the hole heals. Of about 1,600 whose remaining atoms another calculation also reached, a fifth were over 10% lower with the rest in its lowest known form. RPBE's removal energies can be far below the others'. In one test each on Si, TiN and HfO₂, relaxing the slabs in RPBE at its own volume raised them by 1, 5 and 19% (up to 0.65 eV), which closed under a fifth of that difference. A second search, twice as hard and from another seed, ended over 0.05 eV a cell above or below the first in 3 of 78 plain overlayers, and in 33 of 76 rebuilt layers. Those 33 differed by a median 3% of the mean reaction energy (0.04 eV), and four by over 10%. On the same structures and one k-point, VASP differed from our DFT code by a mean 0.7% in both 173 reaction energies (0.01 eV) and 100 removal energies (0.03 eV). Lower structures can still have been missed. A rebuilt layer's shift of levels depends on the structure that its search ended in, which all the methods share. In 76 such layers a second search moved it by a mean 22% (0.24 eV) in r²SCAN+rVV10, and by up to 2 eV, with a change of sign. It moved 78 plain overlayers' shifts by a mean 4%, and seven of those by 0.05 to 0.5 eV.", "lowest_structure_in_r²SCAN+rVV10": "Back bonds broken in the cell: 0. Added atoms that lie beneath a neighbour: 0. Atoms other than H, N, O, S and halogens that lie over 1.2 Å from the starting places that they best match: 1 In (up to 1.6 Å).", "reaction_energies_eV (negative is downhill)": [{"reaction": "1/2 H₂(g) → H(surface)", "mean_from_the_starting_surface": {"r²SCAN+rVV10": -0.15, "RPBE": -0.12, "rev-vdW-DF2": -0.22, "HSE06": -0.15}, "methods_on_its_sign": "they agree"}, {"reaction": "H(g) → H(surface)", "mean_from_the_starting_surface": {"r²SCAN+rVV10": -2.48, "RPBE": -2.41, "rev-vdW-DF2": -2.65, "HSE06": -2.42}, "methods_on_its_sign": "they agree"}], "taking_off_an_atom": {"about": "The energy to take one atom of the surface into the gas, alone or with ligands from within 5 Å. PET-MAD-S ranked up to 12 unlike atoms that have enough within that reach, mostly with only their own and the nearest others, and DFT relaxed what the easiest of those left behind. That had no further search, so each value is an upper bound on its reaction's energy in this cell. A lone atom was taken from a modified site. Bonds and moves are net changes, since a like atom can drop into the hole. Only these products were tried.", "from_the_starting_surface": [{"leaves_as": "In(g)", "its_unpaired_electrons_in_r²SCAN+rVV10": 1, "energy_eV": {"r²SCAN+rVV10": 5.54, "RPBE": 4.17, "rev-vdW-DF2": 4.62, "HSE06": 5.3}, "methods_on_the_sign": "they agree", "bonds_cut": {"In–P": 3}, "net_bonds_gained_by_the_rest": {"P–P": 2, "In–P": -2}, "atoms_tried": 2, "largest_move_of_the_rest_Å": 1.55, "with_the_rest_in_its_lowest_known_form": {"about": "Another calculation reached a lower structure of the remaining atoms, by taking InO off the surface with added O (1 in the cell). Getting there from this one may take several hops, which weren't calculated.", "energy_eV": {"r²SCAN+rVV10": 5.02, "RPBE": 3.9, "rev-vdW-DF2": 4.41, "HSE06": 4.75}}}]}, "the_modified_layer": {"about": "All in r²SCAN+rVV10, as means over each group. For the surface's own atoms, two numbers are the values before and after the modification. Bonds are judged by distance. A back bond joins two of the starting surface's atoms, other than H and terminal groups, and counts as broken once it's 25% longer or another atom has gone into it. ICOHP (more negative for a stronger covalent bond, and not a bond energy) and the bond order ICOBI come from our DFT code's own, still provisional projection, and compare only between bonds of the same elements. Bader's charges are left out where their basins are in doubt. Löwdin's depend on the projection, and show only trends.", "added_atoms": [{"atoms": "2 H, bonded to 1 P", "height_over_those_Å": 1.0, "Bader_charge_e": -0.5, "Löwdin_charge_e": 0.05, "H–P": {"length_Å": 1.423, "ICOHP_eV": -6.31, "ICOBI": 0.96}}], "lowest_and_highest_added_atom_over_the_starting_top_Å": [0.71, 0.71], "mean_distance_to_the_nearest_like_added_atom_Å": {"H": 4.75}, "the_surface's_atoms": [{"atoms": "2 P, bonded to 1 H of the added atoms", "rise_Å": -0.29, "Bader_charge_e": [-0.82, -0.13], "change_of_Löwdin_charge_e": 0.17, "back_bonds_an_atom": {"before": 3.0, "kept": 3.0}, "kept_back_bonds": {"to": "In", "length_Å": [2.528, 2.659], "ICOHP_eV": [-4.8, -3.84], "ICOBI": [0.915, 0.721]}}], "broken_back_bonds_in_the_cell": 0}, "levels_eV": {"about": "The edges are the highest filled and lowest empty levels on the mesh, from the vacuum over the top face. The whole slab's are often states of its untreated back, so the upper half's take only levels with a third or more of their weight above about the starting slab's middle, and can jump by 1 eV or more as a level crosses that share. They are a thin slab's, which may be surface states, and aren't the bulk's ionisation energy or electron affinity.", "edges": {"r²SCAN+rVV10": {"before": {"whole_slab": [-5.41, -4.01], "upper_half": [-5.41, -4.01]}, "after": {"whole_slab": [-5.06, -3.7], "upper_half": [-5.06, -3.7]}}, "HSE06": {"before": {"whole_slab": [-5.6, -3.83], "upper_half": [-5.6, -3.83]}, "after": {"whole_slab": [-5.18, -3.52], "upper_half": [-5.18, -3.52]}}}, "rise_of_the_vacuum_level_over_the_held_atoms'_potential": {"r²SCAN+rVV10": -0.26, "RPBE": -0.27, "rev-vdW-DF2": -0.27, "HSE06": -0.26}}, "other_structures": {"others_that_r²SCAN+rVV10_relaxed_to_within_0.01_to_0.2_eV_a_cell": 1, "some_with_other_sites_or_bonds (which needn't be the next lowest)": [{"r²SCAN+rVV10_energy_above_this_one_eV_a_cell": 0.01, "added_atoms": "1 H bonded to 1 In; 1 H bonded to 1 P. Broken bonds of the surface's own: 0."}, {"r²SCAN+rVV10_energy_above_this_one_eV_a_cell": 0.3, "added_atoms": "2 H bonded to 1 P. Broken bonds of the surface's own: 1. New ones: 1."}]}, "structure": {"about": "Relaxed in r²SCAN+rVV10, in Cartesian Å, and without its 36 deepest atoms.", "cell": [[12.486, 0.0, 0.0], [0.0, 11.772, 0.0], [0.0, 0.0, 28.0]], "added": ["H 10.70 2.26 11.49", "H 5.95 2.26 11.49"], "others": ["In 8.33 11.16 11.35", "P 2.08 1.69 10.81", "P 6.25 7.58 10.77", "P 10.41 7.58 10.77", "P 2.08 7.57 10.75", "P 10.31 1.32 10.49", "P 6.34 1.32 10.49", "In 8.33 6.35 10.13", "In 4.18 6.35 10.10", "In 12.48 6.35 10.10", "In 0.11 0.37 10.08", "In 4.06 0.37 10.08", "P 8.33 10.44 8.64", "In 2.08 2.96 8.54", "In 6.34 8.87 8.53", "In 10.31 8.87 8.53", "In 2.08 8.80 8.50", "P 8.33 4.42 8.49", "P 4.18 4.41 8.48", "P 12.47 4.41 8.48", "In 6.27 2.91 8.48", "In 10.38 2.91 8.48", "P 12.48 10.27 8.43", "P 4.17 10.27 8.43"]}, "beyond_DFT": {"method": "The RPA is exact exchange and the random-phase approximation's correlation on PBEsol's orbitals, in our DFT code, as single points without spin on the r²SCAN+rVV10 structures, and rSE adds renormalised single excitations. The slabs have one shifted k-point, or 2×2 where that needed a large correction, and 10 Å or more of vacuum, and the response a cutoff of 200 eV, with our DFT code's own corrections for the mesh and that cutoff. A 2×2 mesh moved three such energies by at most 2%, and six with large corrections by 1 to 22% (about 0.02 eV at most). 400 eV moved three on Si(100) by about 1%. These values haven't been checked against measurements.", "k_mesh": "1×1", "reaction": "1/2 H₂(g) → H(surface)", "mean_from_the_starting_surface_eV": {"RPA": -0.1, "RPA+rSE": -0.07}}, "run_times": ["r²SCAN+rVV10 relaxation of the starting surface in our DFT code, with other functionals' single points (60 atoms): 1,436 s on 16 vCPUs (AMD EPYC 9755).", "r²SCAN+rVV10 relaxations of a gas in our DFT code, with other functionals' single points, 3 runs (1 to 2 atoms): 29 to 690 s each on 8 vCPUs (AMD EPYC).", "relaxations with the treatment undone, on the learned potential PET-MAD-S (1.6): 39 s on 16 vCPUs (Intel Xeon).", "r²SCAN+rVV10 relaxations of the surfaces that products leave behind, in our DFT code, with other functionals' single points (59 atoms): 3,367 s on 16 vCPUs (AMD EPYC).", "HSE06 single points in our DFT code, from r²SCAN+rVV10's states, 2 runs (59 to 62 atoms): 2,534 to 3,872 s each on 32 vCPUs (AMD EPYC 9755, Intel Xeon).", "basin hopping on the learned potentials PET-MAD-XS and PET-MAD-S (1.6), 2 runs (62 atoms): 652 to 732 s each on 16 vCPUs (AMD EPYC).", "r²SCAN+rVV10 relaxations of a coverage's candidates in our DFT code, with other functionals' single points (62 atoms): 3,873 s on 16 vCPUs (Intel Xeon).", "relaxations with a learned potential, and not DFT, 3 runs (62 atoms): 1 s each on one shared H100.", "a look for atoms to remove, on the learned potential PET-MAD-S (1.6): 2 s on 16 vCPUs (AMD EPYC).", "the RPA on PBEsol's orbitals, in our DFT code, 3 runs (2 to 62 atoms): 11 to 60 s each on one H100."]}